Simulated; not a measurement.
{"formula": "P2Se5", "space_group": "P2_1/c", "property": "an insulator's quasiparticle gap, as photoemission measures it", "method": {"name": "G₀W₀, starting from the crystal as relaxed in r²SCAN+rVV10", "program": "dft", "settings": {"start": "HSE06"}, "as_run": ["G₀W₀ from HSE06, by the DFT code, on the structure that r²SCAN+rVV10 relaxed in the DFT code, with the screening's full dependence on frequency and without spin–orbit coupling or phonons."], "by_quantity": ["band gap, least direct gap: G₀W₀ from HSE06"], "in_general": "One step of many-body perturbation theory corrects a starting functional's band edges for screened exchange and correlation. Excitons, phonons and spin–orbit coupling, which usually lower absorption edges, are left out. Started from r²SCAN it averaged 0.1 eV above 24 simple solids' measured gaps, and started from HSE06 0.3, scattering by 0.2. From r²SCAN, shallow filled d levels left gaps too narrow, by 1.4 eV in CuCl and 0.5 in ZnO, probably partly because our basis is incomplete. The DFT code calculates the quasiparticle levels. Our own scripts extrapolate them in plane waves and k-points, interpolate the corrections onto the crystal's denser bands, and for heavy atoms may estimate spin–orbit coupling from its effect in r²SCAN."}, "notes": ["G₀W₀ from HSE06, by the DFT code, on the structure that r²SCAN+rVV10 relaxed in the DFT code, with the screening's full dependence on frequency and without spin–orbit coupling or phonons."], "structure": {"cell": {"a": 6.954, "b": 20.427, "c": 5.768, "beta": 113.88}, "sites": [["P", "4e", 0.2228, 0.0475, 0.2989], ["P", "4e", 0.2289, 0.1661, 0.7131], ["Se", "4e", 0.0563, 0.692, 0.1417], ["Se", "4e", 0.0667, 0.6058, 0.432], ["Se", "4e", 0.2303, 0.055, 0.693], ["Se", "4e", 0.4906, 0.6916, 0.872], ["Se", "4e", 0.4885, 0.6053, 0.157]], "relaxed_in": "r²SCAN+rVV10", "starting_structure": "a measured one from the Crystallography Open Database"}, "values": {"band_gap_by_G₀W₀_from_HSE06_in_eV": 2.6, "least_direct_gap_by_G₀W₀_from_HSE06_in_eV": 2.6, "excess_of_the_least_direct_gap_over_the_band_gap_by_G₀W₀_from_HSE06_in_eV": 0}, "notes_on_the_results": {"notes": ["Band gap by G₀W₀: 2.60 eV, direct, at a point near k = (0, 0, 0.45). Here k is in the reciprocal axes of the conventional cell.", "In HSE06, G₀W₀'s two edge states lie 1.98 eV apart. With bare exact exchange in place of HSE06's exchange and correlation they would lie 7.6 eV apart, so screening takes back 5.0 eV. The quasiparticles' weights Z are 0.77 at the top and 0.79 at the bottom.", "Convergence: 10 k-points, with the screening and the empty bands cut off at 100 eV, give an unconverged 2.54 eV. Extrapolating the mesh, from 4 and 10 points, changes that by 0.00 eV. Extrapolating the basis, by runs with harder PAW files and cutoffs of up to 260 eV on a coarser mesh, from r²SCAN, and by a remainder that is fitted to higher cutoffs in small cells, changes it by +0.06 eV. The numerical error is about ±0.05 eV, mostly from the basis.", "Spin–orbit coupling changes r²SCAN's gap by under 0.02 eV."], "on_the_method": {"caveats": ["The numerical error is about ±0.05 eV, mostly from the basis."], "uncertainty_of_the_calculation": {"band gap": "0.05 eV"}}}, "run_times": {"this_calculation": ["G₀W₀@HSE06 quasiparticle energies with their ground state (28 atoms, 4 k-points, 1,881 bands, 100 eV screening cutoff): 82 s on 16 vCPUs (AMD EPYC).", "G₀W₀@HSE06 quasiparticle energies with their ground state (28 atoms, 10 k-points, 1,881 bands, 100 eV screening cutoff): 89 s on 60 vCPUs (AMD EPYC).", "G₀W₀@r²SCAN quasiparticle energies with their ground state (28 atoms, 2 k-points, 1,881 bands, 100 eV screening cutoff): 77 s on 4 vCPUs (Intel Xeon).", "G₀W₀@r²SCAN quasiparticle energies with their ground state (28 atoms, 2 k-points, 2,010 bands, 105 eV screening cutoff): 25 s on 16 vCPUs (AMD EPYC).", "G₀W₀@r²SCAN quasiparticle energies with their ground state, 2 runs (28 atoms, 2 k-points): 1.8 min (3,786 bands, 165 eV screening cutoff) and 6.4 min (7,312 bands, 260 eV screening cutoff) on 60 vCPUs (AMD EPYC).", "r²SCAN+rVV10 single point with band energies (28 atoms, 16 k-points, bands at 4 k-points): 38 s on 4 vCPUs (Intel Xeon 6975P-C).", "r²SCAN single point, 2 runs (28 atoms): 27 s (16 k-points) and 76 s (54 k-points) on 4 vCPUs (Intel Xeon 6975P-C).", "r²SCAN single point with band energies, 5 runs (28 atoms, 16 k-points): from 30 s (bands at 20 k-points) to 2.4 min (bands at 17 k-points) on 4 vCPUs, summing to 8.5 min.", "r²SCAN+SOC single point with band energies (28 atoms, 16 k-points, with a search for the band edges over many further k-points): 46 s on 16 vCPUs (AMD EPYC).", "Together these used 11 vCPU-hours."]}}